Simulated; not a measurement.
{"formula": "YPt9Al2", "space_group": "P4/mmm", "property": "relaxed structure and formation energy", "method": {"name": "r²SCAN", "program": "our DFT code", "known_error": "On alloys and other crystals with few anions or none in our tests, it missed measured formation enthalpies by 0.05 eV per atom and volumes by 1.5% on average. Its competing phases and elements may have used any of our builds. Put on one zero, their energies agreed within 0.13 meV per atom in nine of ten, but about one magnetic run in fifty ended in another state."}, "notes": ["A learned potential took the relaxation's first steps, and DFT finished it. No distortion of lower symmetry was looked for, except any that an order of spins or orbitals brings, so the crystal may be unstable against one.", "The values with spin–orbit coupling rest on a further run, with no atom moved. All the others leave it out. In our tests on six compounds, our DFT code and VASP differed by 0.01 eV per atom on average in the coupling's effect on the formation energy.", "The hull is built from a list of measured and predicted phases of these elements, in the same method. Most of those were relaxed by a learned potential and then loosely by DFT, which in a few left the potential's cell as it was.", "In our tests the cohesive energies of 22 transition metals missed by 0.4 eV per atom on average, and a compound carries its elements' errors in proportion.", "The states at the Fermi level are averaged over about 0.1 eV.", "A label such as Pt1 counts that element's sites, in the structure's order.", "The formation energy is relative to hcp Y (ferromagnetic in r²SCAN, unlike the real metal; the moments lower that metal by about 40 meV per Y atom), fcc Pt and fcc Al.", "Our list of phases has no other structure of this formula, so none was compared."], "structure": {"cell": {"a": 3.975, "c": 11.813}, "sites": [["Y", "1a", 0, 0, 0], ["Pt", "1c", 0.5, 0.5, 0], ["Pt", "2e", 0, 0.5, 0.5], ["Pt", "2h", 0.5, 0.5, 0.3405], ["Pt", "4i", 0, 0.5, 0.1815], ["Al", "2g", 0, 0, 0.34]], "relaxed_in": "r²SCAN", "before_relaxation": {"source": "a calculated one from the Alexandria database", "space_group": "P4/mmm", "cell": {"a": 4.009, "c": 11.88}, "sites": [["Y", "1a", 0, 0, 0], ["Pt", "1c", 0.5, 0.5, 0], ["Pt", "2e", 0, 0.5, 0.5], ["Pt", "2h", 0.5, 0.5, 0.3404], ["Pt", "4i", 0, 0.5, 0.1813], ["Al", "2g", 0, 0, 0.3392]]}}, "values": {"formation_energy_eV_per_atom": -0.82, "energy_above_hull_meV_per_atom": 23, "cohesive_energy_eV_per_atom": 6.02, "band_gap_eV": 0.0, "states_at_fermi_level_per_eV_per_atom": 0.62, "unenhanced_sommerfeld_coefficient_mJ_per_K2_per_mol_of_atoms": 1.46, "density_g_per_cm3": 16.89, "volume_Å3_per_atom": 15.55, "magnetic_order": "none", "formation_energy_with_spin_orbit_eV_per_atom": -0.786, "band_gap_with_spin_orbit_eV": 0.0, "states_at_fermi_level_with_spin_orbit_per_eV_per_atom": 0.61, "dimensions_of_bonding": 3, "is_polar": false, "nearest_neighbours_Å": {"Pt–Al": 2.73, "Pt–Pt": 2.73, "Y–Pt": 2.81}, "neighbours": {"Y": "12 Pt (4 at 2.81 and 8 at 2.92 Å) [cuboctahedron]", "Pt1": "4 Y at 2.81 Å and 8 Pt at 2.92 Å [cuboctahedron]", "Pt2": "8 Pt (4 at 2.74 and 4 at 2.81 Å) and 4 Al at 2.74 Å [cuboctahedron]", "Pt3": "8 Pt (4 at 2.73 and 4 at 2.74 Å) and 4 Al at 2.81 Å [cuboctahedron]", "Pt4": "2 Al at 2.73 Å, 8 Pt (2 at 2.73, 4 at 2.81 and 2 at 2.92 Å) and 2 Y at 2.92 Å [cuboctahedron]", "Al": "12 Pt (4 at 2.73, 4 at 2.74 and 4 at 2.81 Å) [cuboctahedron]"}, "shortest_distances_of_other_pairs_Å": {"Al–Al": 3.78, "Y–Y": 3.97}, "lowest_mixture_of_other_formulas": [{"formula": "Pt3Al", "space_group": "P4/mbm", "share_of_atoms": 0.667, "formation_energy_eV_per_atom": -0.736, "structure_is_from": "the Materials Project"}, {"formula": "YPt3", "space_group": "Pm-3m", "share_of_atoms": 0.333, "formation_energy_eV_per_atom": -1.057, "structure_is_from": "the Materials Project"}], "energy_above_that_mixture_meV_per_atom": 23}, "notes_on_the_results": {"notes": ["The relaxed crystal is itself among the listed phases, one from Alexandria.", "No lower state came from starting with parallel spins."]}, "run_times": {"relaxation_and_ground_state": ["The learned potential PET-MAD, first guess at the structure, which DFT may not use (12 atoms): 11 s on 4 vCPUs (Intel Xeon).", "Our DFT code, r²SCAN single point, 5 runs (12 atoms): from 9 s (50 k-points, spin-polarised) to 33 s (243 k-points, spin-polarised, light settings) on 4 vCPUs (Intel Xeon), summing to 99 s.", "Our DFT code, r²SCAN relaxation (12 atoms, 196 k-points, 5 steps): 9 s on 16 vCPUs (AMD EPYC).", "Our DFT code, r²SCAN single point with band energies (12 atoms, 256 k-points, bands at 126 k-points): 11 s on 16 vCPUs (AMD EPYC).", "Our DFT code, r²SCAN single point with density of states (12 atoms, 150 k-points, 1,200-point k-mesh for the density of states): 12 s on 16 vCPUs (AMD EPYC).", "Our DFT code, r²SCAN+SOC single point with density of states (12 atoms, 150 k-points, 1,200-point k-mesh for the density of states): 24 s on 16 vCPUs (AMD EPYC).", "Together these used 22 vCPU-minutes."]}}